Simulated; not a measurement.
{"formula": "Zr3In7", "space_group": "C2/m", "property": "orbital make-up of the electronic states", "method": {"name": "r²SCAN, with Löwdin's projections of the states", "program": "our DFT code", "known_error": "In our tests on 61 crystals, our DFT code and VASP agreed within 0.05 eV on a centre and 1 point on a share nine times in ten, but another choice of orbitals often changes a share by 10 to 60% of itself, and typically moves a centre by 0.1 eV, or by 0.3 for an early metal's d and 0.7 for a metal's p."}, "notes": ["Our DFT code projects the states on free atoms' orbitals, made orthogonal by Löwdin's method, and our own script averages over energy, so counts and shares are approximate.", "A shell's centre is the mean energy of the middle 80% of its filled states, over all its element's atoms, and its marks are the means around their 10% and 90% points. Its count includes its share of the bonds, so a formally empty shell has one too.", "Energies are from the Fermi level, and states are counted down to −17 eV. A shell may have gaps between its marks, so its centre is a mean and needn't be a level. Weight in a distant band can pull a mark far out, and the centre too.", "Densities of states are of both spins, and are converged to about 5%, except beside narrow peaks and in dips. Those at the Fermi level are averaged over about 0.1 eV, so beside a steep edge they take in its tail.", "The rest of the states lies in shells that aren't named, such as most elements' outer s, or in no orbital, as between the atoms. Most metals' empty p shells aren't projected on, so their neighbours' counts and shares take in part of that weight.", "These states are calculated without spin–orbit coupling, which would split In 5p."], "structure": {"cell": {"a": 16.448, "b": 4.326, "c": 6.327, "beta": 99.05}, "sites": [["Zr", "2a", 0, 0, 0], ["Zr", "4i", 0.1884, 0, 0.594], ["In", "2c", 0, 0, 0.5], ["In", "4i", 0.2081, 0, 0.1082], ["In", "4i", 0.3928, 0, 0.7087], ["In", "4i", 0.4049, 0, 0.2037]], "relaxed_in": "r²SCAN", "starting_structure": "a calculated one from the Alexandria database"}, "values": {"filled_shells": {"Zr 4d": {"electrons_per_atom": 3.2, "centre_eV": -1.93, "lower_mark_eV": -5.2, "upper_mark_eV": -0.4}, "In 5s": {"electrons_per_atom": 1.1, "centre_eV": -5.99, "lower_mark_eV": -9.1, "upper_mark_eV": -2.4}, "In 5p": {"electrons_per_atom": 2.1, "centre_eV": -3.52, "lower_mark_eV": -7.8, "upper_mark_eV": -1.1}}, "states_at_the_fermi_level_per_eV_per_atom": 0.44, "mean_states_per_eV_per_atom_in_ranges_from_the_fermi_level": {"−1.5 to 0 eV": 0.49, "−0.3 to 0 eV": 0.41, "0 to 0.3 eV": 0.38, "0 to 1.5 eV": 0.56}, "shares_at_the_fermi_level_percent": {"Zr 4d": 59, "In 5p": 27, "In 5s": 10, "the rest": 4}, "states_at_the_fermi_level_per_eV_per_atom_of_its_element": {"Zr 4d": 0.86, "In 5s": 0.059, "In 5p": 0.17}}, "ground_state": {"method": "r²SCAN", "program": "our DFT code", "energy_above_hull_meV_per_atom": 13, "magnetic_order": "none"}, "notes_on_the_results": {"notes": ["Within 1.5 eV of the Fermi level the density of states, per eV and atom and averaged over about 0.1 eV, is highest (1.00) at the upper end of that range. Within 1.5 eV of the Fermi level it is lowest (0.30) at −0.50 eV."]}, "run_times": {"this_property": ["Our DFT code, r²SCAN single point with density of states (10 atoms, 486 k-points, 2,816-point k-mesh for the density of states): 61 s on 16 vCPUs (AMD EPYC)."]}}